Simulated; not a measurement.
{"formula": "CaHgGa2Cl8", "space_group": "R-3", "property": "orbital make-up of the electronic states", "method": {"name": "r²SCAN+rVV10, with Löwdin's projections of the states", "program": "our DFT code", "known_error": "In our tests on 61 crystals, our DFT code and VASP agreed within 0.05 eV on a centre and 1 point on a share nine times in ten, but another choice of orbitals often changes a share by 10 to 60% of itself, and typically moves a centre by 0.1 eV, or by 0.3 for an early metal's d and 0.7 for a metal's p."}, "notes": ["Our DFT code projects the states on free atoms' orbitals, made orthogonal by Löwdin's method, and our own script averages over energy, so counts and shares are approximate.", "A shell's centre is the mean energy of the middle 80% of its filled states, over all its element's atoms, and its marks are the means around their 10% and 90% points. Its count includes its share of the bonds, so a formally empty shell has one too.", "Energies are from the valence-band top, and states are counted down to −17 eV. A shell may have gaps between its marks, so its centre is a mean and needn't be a level. Weight in a distant band can pull a mark far out, and the centre too.", "The shares of the highest filled and the lowest empty state are means over any states that are degenerate with them. Those within 0.3 eV can differ, since a flatter band nearby can outweigh that state.", "The empty d shell of Ca is projected on for the shares, and not for the counts.", "The d shell of Ca is wide enough to take in part of the neighbours' states, so its weight in the filled states can be too high.", "These states are calculated without spin–orbit coupling, which would split Hg 5d.", "The remaining notes are on the crystal's structure and ground state.", "The gap of a halide in r²SCAN+rVV10 is typically 25 to 35% too narrow, by our tests."], "caution": "Some of these results are doubtful; see the notes after them.", "structure": {"cell": {"a": 6.417, "c": 27.342}, "sites": [["Ca", "3a", 0, 0, 0], ["Hg", "3b", 0, 0, 0.5], ["Ga", "6c", 0, 0, 0.2448], ["Cl", "6c", 0, 0, 0.1674], ["Cl", "18f", 0.014, 0.3262, 0.2758]], "relaxed_in": "r²SCAN+rVV10", "starting_structure": "a calculated one from the Alexandria database"}, "values": {"filled_shells": {"Hg 5d": {"electrons_per_atom": 10.0, "centre_eV": -3.87, "lower_mark_eV": -4.0, "upper_mark_eV": -3.5}, "Ga 4s": {"electrons_per_atom": 0.8, "centre_eV": -9.82, "lower_mark_eV": -16.6, "upper_mark_eV": -7.2}, "Ga 4p": {"electrons_per_atom": 1.5, "centre_eV": null, "lower_mark_eV": null, "upper_mark_eV": -3.9}, "Cl 3p": {"electrons_per_atom": 5.5, "centre_eV": -3.61, "lower_mark_eV": -5.6, "upper_mark_eV": -2.3}}, "shares_within_0.3_eV_of_the_valence_band_top_percent": {"Cl 3p": 14, "the rest": 85}, "shares_within_0.3_eV_of_the_conduction_band_bottom_percent": {"Ga 4s": 40, "Cl 3p": 26, "Ca 3d": 20, "Ga 4p": 1, "the rest": 14}, "shares_of_the_highest_filled_state_percent": {"Cl 3p": 15, "the rest": 84}, "shares_of_the_lowest_empty_state_percent": {"Ga 4s": 41, "Cl 3p": 26, "Ga 4p": 1, "Ca 3d": 1, "the rest": 32}}, "ground_state": {"method": "r²SCAN+rVV10", "program": "our DFT code", "energy_above_hull_meV_per_atom": 51, "magnetic_order": "none"}, "notes_on_the_results": {"notes": ["Part of Ga 4p lies far down, among the s bands, which pull its lower mark down to −16.7 eV, and can pull its centre too, which comes out at −8.90 eV, so neither is given as a value.", "The rest of the states lies in shells that aren't named, such as most elements' outer s, or in no orbital, as between the atoms. At the valence-band top it is so large that the named shells are a poor description. Most metals' empty p shells aren't projected on, so their neighbours' counts and shares take in part of that weight.", "The remaining notes are on the crystal's structure and ground state.", "The crystal's relaxation moved far from the starting structure."]}, "run_times": {"this_property": ["Our DFT code, r²SCAN+rVV10 single point with density of states, 2 runs (12 atoms, 5×5×5 k-mesh, 10×10×10 k-mesh for the density of states): 32 to 53 s each on 16 vCPUs (Intel Xeon).", "Of these, the runs added for the analysis of the shells (methods run: r²SCAN+rVV10) used 14 vCPU-minutes.", "Of these, the runs added for the analysis of the band edges (methods run: r²SCAN+rVV10) used 8.5 vCPU-minutes.", "A calculation may also rest on runs that weren't added for it."]}}